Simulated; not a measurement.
{"formula": "Ta4NiP", "space_group": "P4/mcc", "property": "relaxed structure and formation energy", "method": {"name": "r²SCAN", "program": "dft", "known_error": "On alloys and other crystals with few anions or none in our tests, it missed measured formation enthalpies by 0.05 eV per atom and volumes by 1.5% on average. Its competing phases and elements may have used one too. Put on one zero, their energies agreed within 0.13 meV per atom in nine of ten, but about one magnetic run in fifty ended in another state."}, "notes": ["A learned potential took the relaxation's first steps, and DFT finished it. No distortion of lower symmetry was looked for, except any that an order of spins or orbitals brings, so the crystal may be unstable against one.", "The values with spin–orbit coupling rest on a further run, with no atom moved. All the others leave it out.", "The hull is built from a list of measured and predicted phases of these elements, in the same method. Most of those were relaxed by a learned potential and then loosely by DFT, which in a few left the potential's cell as it was.", "In our tests the cohesive energies of 22 transition metals missed by 0.4 eV per atom on average, and a compound carries its elements' errors in proportion.", "The states at the Fermi level are averaged over about 0.1 eV.", "The formation energy is relative to bcc Ta, ferromagnetic fcc Ni and black P (measured enthalpies start from red P or else from white P, which lies higher).", "A real form can lie above another if it is made at high pressure or temperature. DFT can also misrank two forms, as r²SCAN puts rutile above anatase, and hcp Co above bcc."], "values": {"formation_energy_eV_per_atom": -0.504, "energy_above_hull_meV_per_atom": 129, "cohesive_energy_eV_per_atom": 7.15, "band_gap_eV": 0.0, "states_at_fermi_level_per_eV_per_atom": 0.65, "unenhanced_sommerfeld_coefficient_mJ_per_K2_per_mol_of_atoms": 1.53, "density_g_per_cm3": 14.6, "volume_Å3_per_atom": 15.42, "magnetic_order": "none", "formation_energy_with_spin_orbit_eV_per_atom": -0.512, "band_gap_with_spin_orbit_eV": 0.0, "states_at_fermi_level_with_spin_orbit_per_eV_per_atom": 0.7, "dimensions_of_bonding": 3, "is_polar": false, "nearest_neighbours_Å": {"Ni–Ni": 2.46, "P–P": 2.46, "Ta–Ni": 2.6}, "neighbours": {"Ta": "2 Ni at 2.60 Å, 2 P at 2.61 Å and 11 Ta at 2.81 to 3.26 Å", "Ni": "2 Ni at 2.46 Å and 8 Ta at 2.60 Å", "P": "2 P at 2.46 Å and 8 Ta at 2.61 Å"}, "lowest_mixture_of_other_formulas": [{"formula": "Ta3P", "space_group": "P4_2/nbc", "share_of_atoms": 0.444, "formation_energy_eV_per_atom": -0.669, "structure_is_from": "the Materials Project"}, {"formula": "Ta2Ni", "space_group": "I4/mcm", "share_of_atoms": 0.333, "formation_energy_eV_per_atom": -0.253, "structure_is_from": "the Materials Project"}, {"formula": "Ta2NiP", "space_group": "P2_1/m", "share_of_atoms": 0.222, "formation_energy_eV_per_atom": -0.758, "structure_is_from": "Alexandria"}], "energy_above_that_mixture_meV_per_atom": 46}, "structure": {"cell": {"a": 6.13, "c": 4.923}, "sites": [["Ta", "8m", 0.1612, 0.3365, 0], ["Ni", "2a", 0, 0, 0.25], ["P", "2c", 0.5, 0.5, 0.25]], "relaxed_in": "r²SCAN", "before_relaxation": {"source": "a calculated one from the Materials Project", "space_group": "P4/mcc", "cell": {"a": 6.159, "c": 4.973}, "sites": [["Ta", "8m", 0.1626, 0.3378, 0], ["Ni", "2a", 0, 0, 0.25], ["P", "2c", 0.5, 0.5, 0.25]]}}, "notes_on_the_results": {"notes": ["The crystal lies 129 meV per atom above another structure of this formula, one from our own calculations in space group P4/nbm. That structure has a formation energy of −0.634 eV per atom and 15.4 Å³ per atom, and is listed with 12 atoms in its primitive cell. On its own mesh of k-points, that structure's gap is zero in r²SCAN.", "The relaxed crystal is itself among the listed phases, one from the Materials Project, and the Materials Project or the COD lists a sample in its space group.", "No lower state came from starting with parallel or opposed spins."]}, "run_times": {"relaxation_and_ground_state": ["r²SCAN single point, 9 runs (12 atoms): from 6 s (192 k-points, light settings) to 17 s (448 k-points) on 4 vCPUs (AMD EPYC), summing to 90 s.", "r²SCAN single point, 4 runs (24 atoms, spin-polarised, light settings): from 11 s (96 k-points) to 15 s (80 k-points) on 16 vCPUs (AMD EPYC), summing to 51 s.", "r²SCAN relaxation, 2 runs (12 atoms): 7 s (200 k-points, 6 steps) and 11 s (448 k-points, 4 steps) on 16 vCPUs (AMD EPYC).", "r²SCAN single point with band energies (12 atoms, 250 k-points, bands at 138 k-points): 9 s on 16 vCPUs (AMD EPYC).", "r²SCAN single point with density of states (12 atoms, 108 k-points, 864-point k-mesh for the density of states): 9 s on 4 vCPUs (AMD EPYC).", "r²SCAN+SOC single point with density of states (12 atoms, 108 k-points, 864-point k-mesh for the density of states): 22 s on 16 vCPUs (AMD EPYC).", "Together these used 33 vCPU-minutes."]}}